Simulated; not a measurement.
{"formula": "Y(CN2)F", "space_group": "P2_1/m", "property": "point defect", "of": {"defect": "O on F's site"}, "method": {"name": "HSE06 supercell at one k-point, with the atoms held where r²SCAN left them after a search in PBEsol, and corrected for its size", "program": "VASP 6.6.1, with our DFT code for the band gap and the permittivities, and pydefect 0.10.1 for the correction", "known_error": "Only two deep acceptors' levels were checked, which were 0.06 and 0.13 eV deeper than measured; it binds localised holes less deeply than our study in r²SCAN, by up to 2 eV in the widest gaps."}, "notes": ["Charges from +1 to −1 were calculated, in a supercell of 80 atoms whose images lie 10.5 Å apart. There, at one mean-value k-point, away from Γ, VASP relaxed eight defect structures with PBEsol, and then, with r²SCAN, the best at each charge that the defect held. A relaxation stops, often at its first step in the second functional, once it is predicted to gain under 4 meV more in the first or 8 meV in the second, and that gain is counted. One that runs out of steps may have up to 50 meV left. The size correction (after Kumagai and Oba) uses a static permittivity of 8.2 to 13.9 by axis.", "Only the nearest neighbours are listed, so longer bonds may be left out.", "The remaining notes are on the crystal's structure and ground state.", "The gap in r²SCAN is typically 20 to 30% too narrow, by our tests."], "caution": "Some of these results are doubtful; see the notes after them.", "structure": {"cell": {"a": 5.421, "b": 3.504, "c": 6.452, "beta": 97.38}, "sites": [["Y", "2e", 0.1443, 0.25, 0.2687], ["C", "2e", 0.3517, 0.25, 0.8318], ["N", "2e", 0.1381, 0.25, 0.8803], ["N", "2e", 0.5595, 0.25, 0.7831], ["F", "2e", 0.8346, 0.25, 0.4867]], "relaxed_in": "r²SCAN", "starting_structure": "a calculated one from the Alexandria database"}, "values": {"host_band_gap_eV": 4.56, "stable_charges": [0, -1], "further_charges_may_be_stable": true, "transition_levels": [{"charges": "0/-1", "above_valence_band_eV": null, "below_conduction_band_eV": null}]}, "ground_state": {"method": "r²SCAN", "program": "our DFT code", "energy_above_hull_meV_per_atom": 12, "magnetic_order": "none"}, "notes_on_the_results": {"notes": ["VASP then ran HSE06 on two of the defect's structures and on the perfect cell, with the atoms held. Those are the states that were stable in r²SCAN or might become so, and the hybrid hasn't tested any other charge. The valence-band top is the perfect cell's highest level, moved by r²SCAN's step from its k-point to the true top, and the gap of 4.6 eV is HSE06's by our DFT code.", "As the Fermi level rises through the gap, the defect's charge goes from 0 to −1. (0/−1) isn't settled: at a charge of 0, the study in r²SCAN, with self-interaction taken out, traps its hole, and the hybrid binds it less than that study does, and by under 0.6 eV if at all, on a structure from that study. It isn't known whether the defect can turn positive.", "Counting from the valence-band top, the study from r²SCAN's energies, in the same gap, has (0/−1) at 1.00 eV. That study's energy at a charge of 0 isn't plain r²SCAN's, whose self-interaction tends to spread a carrier. The trapped hole's energy is taken from its orbital, as calculated in the same structure without that carrier.", "At a charge of −1, it has 3 Y at 2.18 Å, 2 F at 2.59 Å, 1 N at 2.64 Å and 2 C at 2.87 Å, where F had 3 Y at 2.32 to 2.35 Å, 2 F at 2.50 Å, 1 N at 2.57 Å and 2 C at 2.79 Å.", "With self-interaction taken out, the study in r²SCAN traps a hole 1.00 eV from the valence-band top, at a charge of 0. Methods can differ by half an eV or more on such a carrier, even on one structure.", "These further numbers aren't settled. A state at a charge of 0 isn't counted, since a carrier is bound less than in r²SCAN with its self-interaction taken out. If it is counted, then by HSE06's own states, at 0 and −1, (0/−1) lies 0.45 eV above the valence-band top.", "No starting structure put a second hole into the first one's distortion, so a state with two may lie lower than any here, which would deepen its level or add one.", "HSE06 often makes so wide a gap too narrow, by a few tenths of an eV or, in the widest, by over 2 eV, so levels may lie further from one edge or both than is given, and one just inside the true gap may be missed."]}, "run_times": {"this_property": ["Our DFT code, r²SCAN single point (10 atoms, 80 k-points): 6 s on 4 vCPUs (Intel Xeon).", "Our DFT code, HSE06 single point with band energies (10 atoms, 48 k-points, bands at 1 k-point): 19 s on 16 vCPUs (AMD EPYC).", "Our DFT code, r²SCAN single point with band energies (10 atoms, 160 k-points, bands at 4 k-points): 9 s on 4 vCPUs (Intel Xeon).", "Our DFT code, r²SCAN DFPT Γ-point phonons, permittivity and Born charges with their ground state (10 atoms, 80 k-points, further k-points of its own for the field's response): 14 s on 16 vCPUs (AMD EPYC).", "pydefect, finite-size charge corrections, 17 runs: 2 to 5 s each on 4 vCPUs, summing to 48 s.", "Its runs, timed or not, include those on the perfect crystal, and the semilocal search for the defect's structures."]}}